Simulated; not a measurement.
{"formula": "CaNi2Ga2B", "space_group": "P4/mmm", "property": "electric field gradients and quadrupole couplings", "method": {"name": "r²SCAN", "program": "our DFT code", "known_error": "In our tests on 74 crystals, 83 quadrupole couplings of various elements lay typically 10% from the measured ones, and within 25% four times in five, though small ones can be far off."}, "notes": ["The gradients are for atoms at rest. Vzz is the tensor's principal value of largest size. A coupling is the size of eQVzz/h, for the isotope's tabulated quadrupole moment Q (Stone, IAEA, INDC(NDS)-0833, 2021).", "The gradient at Ni is less sure than the known error says. In our repeats of gradients over 0.3 × 10²¹ V/m² that passed our other checks, our DFT code's and VASP's sizes differed by over a quarter at 17 of 48 sites of Ni and 12 of 44 of Ir, against 4% of all others."], "caution": "Some of these results are doubtful; see the notes after them.", "structure": {"cell": {"a": 3.965, "c": 5.498}, "sites": [["Ca", "1a", 0, 0, 0], ["Ni", "2e", 0, 0.5, 0.5], ["Ga", "2h", 0.5, 0.5, 0.2388], ["B", "1b", 0, 0, 0.5]], "relaxed_in": "r²SCAN", "starting_structure": "a calculated one from the Alexandria database"}, "values": {"sites": {"Ca": {"Vzz_1e21_V_per_m2": -1.37, "asymmetry": 0.0, "isotope": "43Ca", "quadrupole_coupling_size_MHz": 1.35, "highest_NQR_line_MHz": 0.289}, "Ni": {"Vzz_1e21_V_per_m2": -0.96, "asymmetry": 0.62, "isotope": "61Ni", "quadrupole_coupling_size_MHz": 3.76, "highest_NQR_line_MHz": 2.0}, "Ga": {"Vzz_1e21_V_per_m2": -1.11, "asymmetry": 0.0, "Vzz_axis": "along c (towards a neighbouring Ga)", "isotope": "69Ga", "quadrupole_coupling_size_MHz": 4.59, "highest_NQR_line_MHz": 2.3}, "B": {"Vzz_1e21_V_per_m2": 1.92, "asymmetry": 0.0, "isotope": "11B", "quadrupole_coupling_size_MHz": 1.88, "highest_NQR_line_MHz": 0.942}}}, "ground_state": {"method": "r²SCAN", "program": "our DFT code", "energy_above_hull_meV_per_atom": 88, "magnetic_order": "none"}, "notes_on_the_results": {"notes": ["By Löwdin's projections, Ga's p orbital along the axis of Vzz holds 0.77 electrons, and the two across it 0.80 each on average. These counts move charge from anions to cations, so they compare only between sites with like neighbours, and to about 0.03 electron. In our tests an imbalance of under 0.2 electron followed the gradient poorly.", "At Ca, Ni and B, a coarser mesh of k-points may change the gradient by up to a quarter, or by 0.04 × 10²¹ V/m² where it is small."]}, "run_times": {"this_property": ["Our DFT code, r²SCAN single point with electric field gradients (6 atoms, 4,500 k-points): 13 s on 16 vCPUs (Intel Xeon).", "Our DFT code, r²SCAN single point with electric field gradients (6 atoms, 2,048 k-points): 28 s on 4 vCPUs (Intel Xeon).", "Our DFT code, r²SCAN single point (6 atoms, 972 k-points): 21 s on 4 vCPUs (Intel Xeon).", "Together these used 6.7 vCPU-minutes."]}}